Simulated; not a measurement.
{"title": "A matched pair for the selective deposition of W: WCl₅, with no inhibitor, on W(110) and on SiOCH", "precursor": "WCl₅ [tungsten pentachloride]", "co-reactant": "H₂ [hydrogen]", "series": ["Selective deposition: each precursor, with no inhibitor, on two surfaces. The first is bare W(110), and the second is methylated amorphous SiO₂ (a model of SiOCH), with 2.8 Si–CH₃ and 1.4 OH per nm²", "Selective deposition: WCl₅ [tungsten pentachloride], with no inhibitor, on two surfaces. The first is bare W(110), and the second is each member in turn"], "method": "Plane-wave PAW DFT, on periodic slabs. Learned potentials quenched any glass and proposed the poses and paths, and r²SCAN+rVV10 refined the lowest, so it gives the structures, bond lengths and charges. The other functionals' energies are single points on those structures, with hybrids only where the slab has a gap. A lower pose or path may exist, and only a few sorts of first reaction were searched.", "known_errors": "Such calculations failed our test of whether they predict a measured selectivity. A kinetic rule, which we fixed beforehand, turned their energies into a call of growth on one surface, on the other, or with no selectivity. It was right for 22 of 50 published cases (44%), where always saying “no selectivity” is right for 25. Of the 25 selective cases it got 6 and had 3 backwards, and it called 9 of the other 25 selective. Where all the functionals agreed it was right for 19 of 38. On 24 further cases it got 11, as does that same guess. This tests the slabs, the energies and that rule together, and says nothing of any one energy's accuracy. The simpler comparisons of rates that are given here weren't tested themselves, and neither they nor the methods' agreement should be read as a forecast of whether or where a film grows. Each surface is one small, ideal patch, which is taken to stay as it is. A rate is that of the most reactive site that was found, however scarce, so a face with few such sites can seem as reactive as one with many. Steps, grain boundaries, dirt, later reactions, the precursor's decomposition in the gas and the growth of nuclei are left out, so a ratio of first steps' rates isn't a film's selectivity. This method's transition states missed our check against measurements: r²SCAN+rVV10 put 18 of 19, mostly of small molecules on silicon and metals, lower against the gas than experiments do, and was off by 0.38 eV on average (76% of their mean size, or 3.7 decades in a rate at 250 °C), and rev-vdW-DF2 by 0.30 eV (59%). A second check judged r²SCAN+rVV10's mean errors by pass marks that we fixed beforehand. Its measurements are mostly of small molecules, and its desorptions mostly of weakly bound ones, near 200 K. The 55 free-energy barriers to desorption from metals were 22% off, mostly too high, which passes, but is no better than guessing one value for all (rev-vdW-DF2 was 30% off, mostly too low, and misses). Without Au and Ag r²SCAN+rVV10's error is 32%, which would miss. The 31 on bare oxides and graphite were 18% off, which passes (rev-vdW-DF2 was 29% off, and misses). The 20 prefactors of desorption were 1.5 decades off, mostly too high, which only just passes, but is no better than guessing one value for all. The 16 free-energy barriers to a first reaction on metals were 26% off, mostly too low, which misses (rev-vdW-DF2 was 26% off, mostly too low, and misses). The 14 free-energy barriers to a layer's decomposition on metals were 51% off, mostly too high, which misses, and is no better than guessing one value for all (rev-vdW-DF2 was 50% off, and misses). The worst was four times too high, in a perfect layer that left its fragments no free site, and 3 more layers gave no value. The 10 chances that a precursor reacts at a collision were 4.2 decades off, too high in 8, which misses, and is no better than guessing one value for all (rev-vdW-DF2 was 4.0 decades off, too high in 8, and misses). About half of those references are our estimates from the dose that saturates a face, whereas the calculation is for its best site. The 12 chances that H₂ or CH₄ reacts at a collision with a metal were 1.6 decades off, too high in 12, which passes (rev-vdW-DF2 was 1.0 decades off, too high in 10, and passes). The 43 full layers' densities were 27% off, which misses. On metals the outcome was right for 42 of 43 molecules that react on heating, and 18 of 27 that leave whole, which misses. Another 5 of its slowest cases hadn't ended. No rate was checked for a precursor of Mo, Ru or Hf, on a native oxide, or for any precursor on a layer. The SiOCH slab may not be in its lowest form. ", "definitions": "Energies are electronic ones, in eV, with no zero-point term. A binding energy, a top and a reaction energy count from the surface and the molecule apart, and are negative where they lie lower. A reaction's top is its highest saddle, or what stands in for one, and its products may lie higher still. Its barrier is that top above the whole molecule's bound state, as it's given. No barrier was searched between that state and the gas or a path's start, so the desorption barrier is taken as the binding's size. A reaction's values are those of the site where its path was followed, and its product may lie lower at another. A table of the fastest reaction's rates takes each method's own fastest at each temperature. A star marks what is bound to the surface, and ·H a molecule or ligand that has taken up a hydrogen.", "rates": {"about": "Rates are by transition-state theory, from each named method's energies on r²SCAN+rVV10's structures, with a value for each temperature. The spread is the range of the methods' logarithms. rev-vdW-DF2 and optB88-vdW are close kin, so their agreement shows little. Gases are ideal, with their translation, rigid rotation, symmetry number and spin. Calculated vibrations are r²SCAN+rVV10's harmonic ones, of the whole molecule and of the surface's light atoms that it engages. A small imaginary one counts as real, and any under 50 cm⁻¹ is raised to that. Every site is taken to cover 0.2 nm², to match the calculated one, to ignore its neighbours and to trap each molecule that strikes it while it's empty. Desorption follows from that by detailed balance. “At once” marks a constant over kT/h, about 10¹³ s⁻¹, where this theory fails and no spread is given. A reaction's rate is how fast an unreacted site is converted for good, if that were its only reaction. A product can fall back until its by-product leaves, or until a further step uses it up, which is assumed to take a second. Only the time that a site spends unreacted is counted, so a rate can exceed that step's. A reaction with no barrier, whose product lies below the bound molecule, is taken straight from the gas, with no wait as that molecule, so its rate is an upper limit. An H atom that splits off an arriving molecule on a metal is assumed not to return. The rate includes the wait for a molecule, so it can't exceed the collisions, and methods that all reach that limit may still differ on the barrier. Tunnelling, other conformers and a weakly bound molecule's free gliding are left out, so the spread isn't the whole error. These are single steps on an ideal face, and not rates of growth.", "celsius": [250, 400, 550], "pressures_Pa": {"precursor": 10, "co-reactant": 100}}, "surfaces": {"W(110)": {"is": "bare W(110)", "work_function_eV": {"r²SCAN+rVV10": 4.99}}, "SiOCH": {"is": "methylated amorphous SiO₂ (a model of SiOCH), with 2.8 Si–CH₃ and 1.4 OH per nm²", "note": "This is one patch of 1.5 nm² of one glass, whose sites differ from each other and from other patches'. It has strained small rings, and hollows about 5 Å deep. Its methyls are all on top, where a real low-k film also has them inside, and often pores.", "slab's_band_edges_from_the_vacuum_eV": {"r²SCAN+rVV10": {"highest_filled": -7.73, "lowest_empty": -1.43}, "HSE06-D3(BJ)": {"highest_filled": -8.57, "lowest_empty": -1.24}}}}, "precursor_on_the_clean_surfaces": {"W(110)": {"cell": "1.13 nm², 64 atoms before the gas, 3×3 k-points and 510 eV", "doubts": ["Some of these results are doubtful; see the notes after them."], "whole_molecule": {"held_by": "4 bonds between its W and the face's W and 6 bonds between its Cl and the face's W", "shortest_distances_Å": {"its W to the face's W": 2.71, "its Cl to the face's W": 2.43}, "its_most_stretched_bond": "W–Cl, by 15%", "bader_charge_of_the_bound_molecule_e": -1.65, "binding_energy_eV": {"r²SCAN+rVV10": -6.14, "rev-vdW-DF2": -5.65, "optB88-vdW": -5.49, "spread": "0.65 eV (11%)"}, "vibrations": "calculated", "desorption": {"log10_prefactor_per_second_at_400_C": 18.1, "log10_rate_constant_per_second": {"r²SCAN+rVV10": [-39.7, -26.8, -18.6], "rev-vdW-DF2": [-35.1, -23.2, -15.7], "optB88-vdW": [-33.5, -22.0, -14.7], "spread": [6.2, 4.8, 3.9]}}}, "fastest_reaction_by_r²SCAN+rVV10_at_400_C": {"equation": "WCl₅ → WCl₄* + Cl*", "doubts": ["Some of these results are doubtful; see the notes after them."], "sort": "scission of its W–Cl bond", "bader_charge_of_the_gas's_atoms_at_its_end_e": -1.9, "vibrations": "calculated", "notes_on_the_results": {"doubts": ["No barrier was found on the path to its product, so its rate is an upper limit."]}}, "log10_rate_of_the_fastest_reaction_per_site_per_second": {"r²SCAN+rVV10": [4.1, 4.0, 4.0], "rev-vdW-DF2": [4.1, 4.0, 4.0], "optB88-vdW": [4.1, 4.0, 4.0], "spread": [0.0, 0.0, 0.0]}, "notes_on_the_results": {"doubts": ["The search for poses also met a reacted state (WCl₅ → WCl₃* + Cl* + Cl*) at about -7.0 eV in r²SCAN+rVV10, below the bound molecule and every product on the surface that is given. No path to it is given, so the molecule may be held more firmly than these values and rates suggest."]}}, "SiOCH": {"cell": "1.45 nm², 109 atoms before the gas, 1×1 k-points and 540 eV", "whole_molecule": {"held_by": "1 bond between its W and the face's O and 1 hydrogen bond between its Cl and the face's H", "shortest_distances_Å": {"its W to the face's O": 2.22, "its Cl to the face's H": 2.54}, "bader_charge_of_the_bound_molecule_e": -0.07, "binding_energy_eV": {"r²SCAN+rVV10": -0.92, "rev-vdW-DF2": -0.75, "optB88-vdW": -0.96, "HSE06-D3(BJ)": -1.03, "spread": "0.28 eV (30%)"}, "vibrations": "calculated", "desorption": {"log10_prefactor_per_second_at_400_C": 17.4, "log10_rate_constant_per_second": {"r²SCAN+rVV10": [9.8, 11.5, 12.6], "rev-vdW-DF2": [11.4, 12.8, "at once"], "optB88-vdW": [9.4, 11.2, 12.3], "HSE06-D3(BJ)": [8.8, 10.7, 11.9], "spread": [2.6, 2.1, null]}}}, "fastest_reaction_by_r²SCAN+rVV10_at_400_C": {"equation": "O–H* + WCl₅ → O–WCl₄* + HCl", "sort": "exchange of its Cl with the face's O–H", "lengths_at_its_top_Å": {"O–H, parting": 1.3, "H–Cl, forming": 1.48, "W–O, forming": 1.99}, "barrier_eV": {"r²SCAN+rVV10": 0.64, "rev-vdW-DF2": 0.59, "optB88-vdW": 0.6, "HSE06-D3(BJ)": 0.65, "spread": "0.06 eV (9%)"}, "top_eV": {"r²SCAN+rVV10": -0.28, "rev-vdW-DF2": -0.17, "optB88-vdW": -0.36, "HSE06-D3(BJ)": -0.38, "spread": "0.21 eV (75%)"}, "reaction_energy_with_the_by_product_in_the_gas_eV": {"r²SCAN+rVV10": -0.43, "rev-vdW-DF2": -0.36, "optB88-vdW": -0.5, "HSE06-D3(BJ)": -0.62, "spread": "0.26 eV (60%)"}, "desorption_barrier_of_the_by_product_eV": {"r²SCAN+rVV10": 0.2, "rev-vdW-DF2": 0.14, "optB88-vdW": 0.23, "HSE06-D3(BJ)": 0.16, "spread": "0.09 eV (45%)"}, "vibrations": "calculated", "log10_prefactor_per_second_at_400_C": 12.5}, "log10_rate_of_the_fastest_reaction_per_site_per_second": {"r²SCAN+rVV10": [1.8, 1.1, 0.8], "rev-vdW-DF2": [0.8, 0.3, 0.1], "optB88-vdW": [2.6, 1.8, 1.3], "HSE06-D3(BJ)": [2.8, 1.9, 1.4], "spread": [2.0, 1.6, 1.3]}}}, "co_reactant_on_the_clean_surface": {"W(110)": {"cell": "1.13 nm², 64 atoms before the gas, 3×3 k-points and 510 eV", "doubts": ["Some of these results are doubtful; see the notes after them."], "whole_molecule": {"held_by": "2 bonds between its H and the face's W", "shortest_distances_Å": {"its H to the face's W": 1.87}, "its_most_stretched_bond": "H–H, by 21%", "bader_charge_of_the_bound_molecule_e": -0.18, "binding_energy_eV": {"r²SCAN+rVV10": -0.57, "rev-vdW-DF2": -0.42, "optB88-vdW": -0.35, "spread": "0.22 eV (39%)"}, "vibrations": "calculated", "desorption": {"log10_prefactor_per_second_at_400_C": 14.6, "log10_rate_constant_per_second": {"r²SCAN+rVV10": [9.7, 10.8, 11.5], "rev-vdW-DF2": [11.1, 11.9, 12.4], "optB88-vdW": [11.8, 12.5, 12.8], "spread": [2.1, 1.7, 1.3]}}}, "fastest_reaction_by_r²SCAN+rVV10_at_400_C": {"equation": "H₂ → H* + H*", "doubts": ["Some of these results are doubtful; see the notes after them."], "sort": "scission of its H–H bond", "lengths_at_its_top_Å": {"H–H, parting": 1.04}, "bader_charge_of_the_gas's_atoms_at_its_end_e": -0.98, "barrier_eV": {"r²SCAN+rVV10": 0.03, "rev-vdW-DF2": 0.04, "optB88-vdW": 0.05, "spread": "0.02 eV"}, "top_eV": {"r²SCAN+rVV10": -0.55, "rev-vdW-DF2": -0.38, "optB88-vdW": -0.3, "spread": "0.25 eV (45%)"}, "reaction_energy_eV": {"r²SCAN+rVV10": -1.77, "rev-vdW-DF2": -1.44, "optB88-vdW": -1.34, "spread": "0.43 eV (24%)"}, "vibrations": "calculated", "log10_prefactor_per_second_at_400_C": 13.0, "notes_on_the_results": {"doubts": ["By r²SCAN+rVV10 at 400 °C its H could return within a second, so its rate holds only if that H is carried off."]}}, "log10_rate_of_the_fastest_reaction_per_site_per_second": {"r²SCAN+rVV10": [6.2, 6.2, 6.1], "rev-vdW-DF2": [6.2, 6.1, 6.0], "optB88-vdW": [6.2, 6.0, 5.8], "spread": [0.0, 0.2, 0.3]}, "notes_on_the_results": {"doubts": ["The bound molecule has a bond far longer than in the gas (H–H, by 21%), so it's only loosely called whole."]}}}, "co_reactant_on_what_the_precursor_leaves_at_250_C": {"SiOCH": {"the_fragment": "It's the product of O–H* + WCl₅ → O–WCl₄* + HCl. The fragment is taken as given. By r²SCAN+rVV10 at 250 °C and 10 Pa it forms at 10^1.8 s⁻¹ for each site. An atom that is called the face's may be the fragment's.", "cell": "1.45 nm², 113 atoms before the gas, 1×1 k-points and 540 eV", "whole_molecule": {"held_by": "no bond or hydrogen bond, going by distances", "shortest_distances_Å": {"its H to the face's Cl": 3.27}, "bader_charge_of_the_bound_molecule_e": 0.0, "binding_energy_eV": {"r²SCAN+rVV10": -0.03, "rev-vdW-DF2": -0.03, "optB88-vdW": -0.04, "HSE06-D3(BJ)": -0.04, "spread": "0.01 eV"}, "vibrations": "calculated", "desorption": {"log10_prefactor_per_second_at_400_C": 11.3, "log10_rate_constant_per_second": {"r²SCAN+rVV10": [12.1, 12.0, 11.8], "rev-vdW-DF2": [12.1, 12.0, 11.8], "optB88-vdW": [12.0, 11.9, 11.8], "HSE06-D3(BJ)": [12.0, 11.8, 11.7], "spread": [0.1, 0.2, 0.1]}}}, "fastest_reaction_by_r²SCAN+rVV10_at_400_C": {"equation": "WCl₄* + H₂ → WHCl₃* + HCl", "sort": "transfer of its hydrogen to the fragment's Cl", "lengths_at_its_top_Å": {"H–H, parting": 1.14, "H–Cl, forming": 1.43, "W–H, forming": 1.77}, "barrier_eV": {"r²SCAN+rVV10": 0.94, "rev-vdW-DF2": 1.0, "optB88-vdW": 1.05, "HSE06-D3(BJ)": 0.95, "spread": "0.11 eV (12%)"}, "top_eV": {"r²SCAN+rVV10": 0.92, "rev-vdW-DF2": 0.98, "optB88-vdW": 1.02, "HSE06-D3(BJ)": 0.9, "spread": "0.12 eV (13%)"}, "reaction_energy_with_the_by_product_in_the_gas_eV": {"r²SCAN+rVV10": 1.02, "rev-vdW-DF2": 1.02, "optB88-vdW": 1.09, "HSE06-D3(BJ)": 0.89, "spread": "0.20 eV (20%)"}, "desorption_barrier_of_the_by_product_eV": {"r²SCAN+rVV10": 0.36, "rev-vdW-DF2": 0.32, "optB88-vdW": 0.4, "HSE06-D3(BJ)": 0.38, "spread": "0.08 eV (22%)"}, "vibrations": "calculated", "log10_prefactor_per_second_at_400_C": 8.9}, "log10_rate_of_the_fastest_reaction_per_site_per_second": {"r²SCAN+rVV10": [-5.6, -3.6, -2.3], "rev-vdW-DF2": [-6.2, -4.1, -2.7], "optB88-vdW": [-6.6, -4.4, -2.9], "HSE06-D3(BJ)": [-5.5, -3.5, -2.2], "spread": [1.1, 0.9, 0.7]}}}, "comparison": {"about": "These are calculated steps on ideal slabs, and no forecast of whether or where a film grows, even where the methods agree. A rule that we built on such steps called 22 of 50 published cases of selective deposition rightly (44%), where always saying “no selectivity” gets 25. What follows comes from the same states as the rates above. The precursor's uptake is how often an empty site gains it for at least a second. Where the bound molecule stays that long, every collision is assumed to count, less any that a calculated saddle before that state turns back. Otherwise it's the collisions times the chance of its likeliest reaction that leaves its central atom there. It has a range where a product can fall back or carry that atom off, or where the whole molecule, if it ignored its neighbours, would fill most sites but leaves within a second, as the further step that uses that state up takes a second or no time. Where r²SCAN+rVV10 has a by-product leave within that second, its calculated exit is the further step, and gives no range.", "log10_of_the_precursor's_uptake_on_W(110)_over_that_on_SiOCH": {"r²SCAN+rVV10": [2.3, 2.9, 3.2], "rev-vdW-DF2": [3.3, 3.7, 3.9], "optB88-vdW": [1.5, 2.3, 2.7], "spread": [1.8, 1.4, 1.2]}, "at_400_C": "By r²SCAN+rVV10, on W(110) the precursor binds by 6.1 eV and stays, and is assumed to be taken up at every collision, which is an upper limit, as any barrier on its way in is left out. On SiOCH the precursor is taken up by reacting (O–H* + WCl₅ → O–WCl₄* + HCl), at about 10^1 s⁻¹. Its calculated uptake is at least tenfold faster on W(110) by all 3 methods. It's over 1 s⁻¹ on both by all 3 methods."}, "run_times": {"about": "Measured hours of all the calculations that this pair draws on, most of which other records share. A card is a GPU.", "programs": ["dft", "dft", "PET-MAD-S 1.6.0", "simple-dftd3 1.7"], "r²SCAN+rVV10": {"core_hours": 468.54}, "rev-vdW-DF2": {"core_hours": 21.2}, "optB88-vdW": {"core_hours": 18.38}, "HSE06-D3(BJ)": {"core_hours": 32.18}, "searches, and other runs": {"core_hours": 68.29, "card_hours": 0.05}}}